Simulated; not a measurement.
{"formula": "C4H4CoN2O6V2", "space_group": "C2/c", "property": "phonon spectrum", "method": {"name": "harmonic phonons by finite displacements in r²SCAN+rVV10", "program": "The DFT code for the forces and phonopy 4.13 for the interpolation, with our own scripts for the force constants and sums", "known_error": "In our tests of r²SCAN on magnetic insulators, mostly with a U, the highest optical frequency at Γ, without any longitudinal shift, was typically 1% from the measured one and at worst 35% (17 crystals), and the entropy, which lacks the spins' part, up to 22% too low (4)."}, "notes": ["The force constants are from frozen waves at 6 distinct wavevectors, on a superlattice that is at least 13 Å across.", "The LO–TO splitting is from Born charges and ε∞ found by perturbation theory with PBEsol+U, on the crystal as relaxed in PBEsol+U, with a U of 3.32 eV on Co and 2.4 eV on V, so the longitudinal modes and the highest frequency are less sure than the rest.", "The sums over the modes are given whether or not the crystal survives to each temperature, and leave out anharmonicity, thermal expansion and the spins' part.", "An instability between the calculated wavevectors could be missed, as could a weak one to a uniform strain.", "The Debye temperature is that of a Debye spectrum with the same mean frequency, and can lie far from the usual one, which rests on the sound waves.", "The dispersion's lines are in the reciprocal axes of the conventional cell, and run from Γ up to the wave that doubles the primitive cell. A point with * is interpolated, which is least sure for the lowest branches, and can make a real mode imaginary. At ζ = 0 the longitudinal modes have their shift for that direction. Only the lowest and the highest modes are listed, and … stands for the rest.", "Wavevectors q are in the reciprocal axes of the conventional cell.", "The remaining notes are on the crystal's structure and ground state.", "Without a U, the gap in r²SCAN+rVV10 of a compound with moments on an open d shell can be several times too narrow.", "r²SCAN+rVV10 can choose the wrong magnetic order, or give one to a crystal that really has none."], "caution": "The crystal's structure or ground state is in some doubt; see the notes after the results.", "structure": {"cell": {"a": 12.778, "b": 9.746, "c": 6.988, "beta": 111.73}, "sites": [["Co", "4c", 0.25, 0.25, 0], ["V", "8f", 0.1062, 0.0239, 0.1927], ["C", "4e", 0, 0.415, 0.25], ["C", "4e", 0, 0.6876, 0.25], ["C", "8f", 0.0992, 0.4884, 0.3387], ["O", "8f", 0.0598, 0.0465, 0.4223], ["O", "8f", 0.1728, 0.1649, 0.1788], ["O", "8f", 0.1987, 0.0991, 0.8077], ["N", "8f", 0.0992, 0.3739, 0.839], ["H", "4e", 0, 0.304, 0.25], ["H", "4e", 0, 0.7985, 0.25], ["H", "8f", 0.1798, 0.4377, 0.4106]], "relaxed_in": "r²SCAN+rVV10", "starting_structure": "a measured one from the Crystallography Open Database"}, "values": {"has_imaginary_modes": false, "highest_frequency_cm-1": 3213, "optical_frequencies_at_gamma_cm-1": [87, 90, 101, 110, 114, 119, 125, 137, 137, 140, 144, 153, 155, 168, 173, 173, 175, 178, 182, 199, 205, 208, 210, 218, 224, 226, 254, 260, 263, 265, 279, 287, 292, 305, 307, 313, 318, 335, 351, 366, 366, 367, 397, 402, 403, 403, 435, 440, 446, 449, 454, 488, 510, 513, 559, 601, 660, 661, 696, 697, 706, 711, 717, 725, 739, 818, 828, 832, 879, 881, 884, 934, 942, 943, 949, 953, 956, 995, 997, 1017, 1018, 1034, 1036, 1088, 1091, 1092, 1095, 1158, 1160, 1213, 1217, 1285, 1290, 1368, 1369, 1426, 1427, 1483, 1483, 1585, 1586, 1615, 1615, 3194, 3194, 3197, 3198, 3210, 3210, 3213, 3213], "frequencies_at_zone_boundary_cm-1": {"q = (1, 0, 0)": [46, 58, 82, 84, 88, 104, 109, 113, 114, 116, 116, 125, 147, 153, 154, 155, 166, 172, 181, 182, 184, 187, 193, 199, 211, 214, 215, 221, 222, 254, 256, 267, 277, 279, 283, 289, 297, 309, 314, 329, 338, 344, 354, 360, 371, 381, 393, 399, 425, 441, 448, 448, 456, 459, 492, 506, 513, 560, 624, 660, 660, 695, 698, 705, 710, 725, 729, 730, 821, 830, 832, 880, 884, 898, 933, 935, 946, 948, 956, 960, 996, 996, 1017, 1018, 1036, 1036, 1087, 1092, 1092, 1094, 1159, 1161, 1213, 1215, 1285, 1289, 1368, 1369, 1426, 1427, 1483, 1483, 1586, 1587, 1615, 1617, 3194, 3194, 3198, 3198, 3211, 3211, 3213, 3213], "q = (1/2, 1/2, 0)": [49, 59, 70, 75, 75, 103, 104, 114, 117, 120, 129, 137, 138, 144, 149, 164, 166, 173, 176, 177, 186, 196, 198, 200, 209, 210, 214, 218, 224, 257, 264, 270, 272, 274, 277, 292, 293, 312, 321, 327, 331, 342, 361, 364, 368, 391, 399, 403, 412, 442, 443, 447, 450, 456, 490, 508, 513, 559, 616, 660, 660, 695, 698, 711, 712, 713, 725, 735, 827, 831, 852, 853, 888, 899, 935, 945, 945, 947, 956, 964, 995, 997, 1017, 1018, 1035, 1036, 1088, 1091, 1092, 1094, 1158, 1161, 1214, 1216, 1285, 1290, 1369, 1369, 1426, 1428, 1483, 1483, 1586, 1586, 1615, 1617, 3194, 3194, 3198, 3198, 3211, 3211, 3213, 3213], "q = (1, 0, 1/2)": [50, 50, 83, 83, 98, 98, 112, 112, 127, 127, 130, 130, 146, 146, 160, 160, 163, 163, 176, 176, 183, 183, 193, 193, 205, 205, 214, 214, 238, 238, 257, 257, 295, 295, 300, 300, 316, 316, 326, 326, 353, 353, 366, 366, 374, 374, 388, 388, 420, 420, 440, 440, 448, 448, 526, 526, 536, 536, 643, 643, 661, 661, 697, 697, 713, 713, 762, 762, 831, 831, 853, 853, 892, 892, 935, 935, 949, 949, 956, 956, 997, 997, 1018, 1018, 1035, 1035, 1089, 1089, 1093, 1093, 1160, 1160, 1214, 1214, 1287, 1287, 1368, 1368, 1426, 1426, 1483, 1483, 1586, 1586, 1615, 1615, 3194, 3194, 3198, 3198, 3210, 3210, 3213, 3213], "q = (0, 0, 1/2)": [57, 57, 80, 80, 94, 94, 105, 105, 126, 126, 133, 133, 146, 146, 153, 153, 172, 172, 176, 176, 180, 180, 185, 185, 216, 216, 223, 223, 234, 234, 255, 255, 285, 285, 292, 292, 317, 317, 329, 329, 351, 351, 366, 366, 376, 376, 396, 396, 420, 420, 441, 441, 454, 454, 528, 528, 533, 533, 654, 654, 664, 664, 697, 697, 714, 714, 758, 758, 830, 830, 846, 846, 897, 897, 941, 941, 948, 948, 953, 953, 996, 996, 1018, 1018, 1035, 1035, 1089, 1089, 1093, 1093, 1159, 1159, 1215, 1215, 1287, 1287, 1368, 1368, 1426, 1426, 1483, 1483, 1586, 1586, 1615, 1615, 3194, 3194, 3198, 3198, 3211, 3211, 3213, 3213], "q = (1/2, 1/2, 1/2)": [58, 63, 79, 96, 97, 100, 103, 105, 111, 121, 130, 140, 142, 148, 151, 163, 165, 166, 173, 181, 182, 190, 192, 196, 200, 213, 213, 223, 225, 244, 260, 260, 278, 281, 300, 302, 308, 322, 327, 338, 347, 355, 362, 369, 369, 383, 383, 397, 413, 429, 439, 443, 447, 452, 526, 528, 531, 536, 644, 651, 659, 660, 696, 697, 714, 715, 754, 755, 828, 832, 858, 880, 881, 891, 937, 944, 945, 948, 954, 954, 996, 997, 1018, 1018, 1035, 1036, 1089, 1089, 1093, 1093, 1159, 1160, 1214, 1215, 1287, 1287, 1368, 1369, 1426, 1427, 1483, 1483, 1585, 1586, 1615, 1616, 3194, 3194, 3198, 3198, 3210, 3210, 3213, 3213]}, "dispersion_cm-1": {"(ζ, 0, 0)": {"ζ = 0": [0, 0, 0, 87, 90, 101, 110, 114, 119, 127, 137, 137, 140, 144, 153, 160, 168, "…", 3199, 3210, 3211, 3213, 3213], "ζ = 1/2*": [39, 46, 75, 80, 86, 99, 103, 106, 119, 124, 126, 127, 143, 152, 157, "…", 3198, 3211, 3211, 3213, 3213], "ζ = 1": [46, 58, 82, 84, 89, 104, 109, 113, 114, 116, 116, 125, 147, 153, 154, "…", 3198, 3211, 3211, 3213, 3213]}, "(0, ζ, 0)": {"ζ = 0": [0, 0, 0, 87, 90, 101, 110, 114, 119, 125, 137, 137, 140, 144, 153, 155, 169, "…", 3198, 3210, 3211, 3213, 3213], "ζ = 1/2*": [44, 52, 67, 73, 86, 97, 104, 112, 116, 125, 126, 128, 140, 141, 159, "…", 3198, 3211, 3211, 3213, 3213], "ζ = 1": [46, 58, 82, 84, 89, 104, 109, 113, 114, 116, 116, 125, 147, 153, 154, "…", 3198, 3211, 3211, 3213, 3213]}, "(0, 0, ζ)": {"ζ = 0": [0, 0, 0, 88, 90, 101, 110, 114, 119, 125, 137, 137, 140, 144, 153, 156, 168, "…", 3198, 3210, 3211, 3213, 3213], "ζ = 1/4*": [37, 47, 67, 81, 86, 101, 102, 116, 118, 122, 131, 138, 143, 149, 153, "…", 3198, 3198, 3211, 3211, 3213, 3213], "ζ = 1/2": [57, 57, 80, 80, 94, 94, 105, 105, 126, 126, 133, 133, 146, 146, 153, 153, 172, 172, 176, 176, 180, 180, 185, 185, 216, 216, 223, 223, 234, 234, "…", 1615, 1615, 3194, 3194, 3198, 3198, 3211, 3211, 3213, 3213]}}, "density_of_states": {"bin_width_cm-1": 200, "percent_of_modes": [21, 21, 10, 9, 12, 9, 5, 5, 2, 0, 0, 0, 0, 0, 0, 4, 4]}, "mean_frequency_cm-1": 801, "mean_frequency_by_element_cm-1": {"Co": 208, "V": 394, "C": 858, "O": 443, "N": 723, "H": 1673}, "debye_temperature_of_the_mean_frequency_K": 1537, "widest_gap_cm-1": 1576, "branch_groups": [{"branches": 54, "range_cm-1": [0, 459], "kinetic_energy_percent": {"O": 43, "V": 17, "C": 16, "Co": 11}}, {"branches": 14, "range_cm-1": [487, 764], "kinetic_energy_percent": {"O": 49, "C": 20, "N": 13}}, {"branches": 6, "range_cm-1": [818, 919], "kinetic_energy_percent": {"O": 51, "H": 18, "V": 15}}, {"branches": 6, "range_cm-1": [932, 978], "kinetic_energy_percent": {"O": 50, "H": 22, "V": 16, "C": 11}}, {"branches": 2, "range_cm-1": [995, 998], "kinetic_energy_percent": {"H": 69, "C": 28}}, {"branches": 2, "range_cm-1": [1017, 1018], "kinetic_energy_percent": {"H": 66, "C": 33}}, {"branches": 2, "range_cm-1": [1034, 1036], "kinetic_energy_percent": {"N": 63, "C": 33}}, {"branches": 4, "range_cm-1": [1087, 1095], "kinetic_energy_percent": {"C": 46, "H": 39, "N": 14}}, {"branches": 2, "range_cm-1": [1158, 1161], "kinetic_energy_percent": {"C": 55, "H": 41}}, {"branches": 2, "range_cm-1": [1213, 1217], "kinetic_energy_percent": {"H": 65, "C": 27}}, {"branches": 2, "range_cm-1": [1285, 1290], "kinetic_energy_percent": {"C": 55, "N": 32, "H": 13}}, {"branches": 2, "range_cm-1": [1368, 1369], "kinetic_energy_percent": {"H": 86}}, {"branches": 2, "range_cm-1": [1426, 1429], "kinetic_energy_percent": {"N": 48, "H": 35, "C": 18}}, {"branches": 2, "range_cm-1": [1483, 1484], "kinetic_energy_percent": {"H": 46, "C": 46}}, {"branches": 2, "range_cm-1": [1585, 1587], "kinetic_energy_percent": {"C": 65, "N": 18, "H": 17}}, {"branches": 2, "range_cm-1": [1615, 1618], "kinetic_energy_percent": {"C": 76, "N": 14, "H": 10}}, {"branches": 4, "range_cm-1": [3194, 3199], "kinetic_energy_percent": {"H": 92}}, {"branches": 4, "range_cm-1": [3210, 3213], "kinetic_energy_percent": {"H": 92}}], "zero_point_energy_meV_per_atom": 149.0, "vibrational_free_energy_meV_per_atom": {"50 K": 149, "100 K": 148, "200 K": 141, "298 K": 130, "600 K": 70, "1000 K": -54}, "vibrational_entropy_J_per_K_mol_atoms": {"50 K": 0.9, "100 K": 3.4, "200 K": 8.7, "298 K": 13.3, "600 K": 24.4, "1000 K": 34.7}, "isochoric_heat_capacity_J_per_K_mol_atoms": {"50 K": 2.1, "100 K": 5.4, "200 K": 10.0, "298 K": 13.1, "600 K": 18.6, "1000 K": 21.5}, "isochoric_specific_heat_at_298_K_J_per_g_K": 0.736, "mean_on_site_force_constant_N_per_m": {"Co": 182, "V": 680, "C": 827, "O": 253, "N": 629, "H": 233}, "rms_displacement_along_one_axis_at_298_K_Å": {"Co": 0.088, "V": 0.077, "C": 0.126, "O": 0.106, "N": 0.11, "H": 0.202}, "rms_displacement_along_one_axis_at_0_K_Å": {"Co": 0.043, "V": 0.038, "C": 0.067, "O": 0.062, "N": 0.061, "H": 0.14}, "rms_displacement_by_axis_at_298_K_Å": {"Co": {"a": 0.089, "b": 0.09, "c": 0.087}, "V": {"a": 0.071, "b": 0.086, "c": 0.071}, "C": {"a": 0.117, "b": 0.106, "c": 0.16}, "O": {"a": 0.104, "b": 0.117, "c": 0.094}, "N": {"a": 0.1, "b": 0.109, "c": 0.129}, "H": {"a": 0.186, "b": 0.146, "c": 0.276}}}, "ground_state": {"method": "r²SCAN+rVV10", "program": "dft", "energy_above_hull_meV_per_atom": 150, "magnetic_order": "antiferromagnetic"}, "notes_on_the_results": {"notes": ["The optical frequencies at Γ are without the shift of the longitudinal modes, which takes none above the highest.", "The zone's boundary is listed only where a wave doubles the cell. The softest mode there has 30% of its kinetic energy on O, 23% on C, 23% on Co and 14% on V. H moves furthest.", "The forces are those of its calculated antiferromagnetic order at 0 K.", "The remaining notes are on the crystal's structure and ground state.", "Learned potentials relaxed some other structures of this formula and put them higher, and DFT didn't calculate them, so one may still be lower."]}, "run_times": {"this_property": ["r²SCAN+rVV10 single point, 272 runs (spin-polarised): from 55 s (38 atoms, 64 k-points) to 7.8 min (76 atoms, 32 k-points) on 16 vCPUs, summing to 16 h.", "PBEsol+U single point, 3 runs (38 atoms, spin-polarised): from 22 s (24 k-points) to 61 s (108 k-points) on 16 vCPUs (Intel Xeon), summing to 1.9 min.", "PBEsol+U search for the lowest filling of the orbitals (38 atoms, 9 k-points, spin-polarised, light settings): 3.5 min on 4 vCPUs (Intel Xeon).", "PBEsol+U relaxation (38 atoms, 24 k-points, spin-polarised, 8 steps): 37 s on 16 vCPUs (Intel Xeon).", "PBEsol+U single point with band energies, 2 runs (38 atoms, 108 k-points, spin-polarised): 98 s (bands at 111 k-points) and 2.4 min (bands at 82 k-points) on 16 vCPUs (Intel Xeon).", "PBEsol+U DFPT permittivity and Born charges with their ground state (38 atoms, 36 k-points, further k-points of its own for the field's response, spin-polarised): 14 min on 16 vCPUs (Intel Xeon).", "phonopy, phonon spectrum and thermal properties from given force constants (38 atoms): 41 s on 4 vCPUs (Intel Xeon).", "phonopy, phonon density of states from given force constants (38 atoms): 14 s on 4 vCPUs (Intel Xeon).", "phonopy, phonon dispersion from given force constants (38 atoms): 4 s on 4 vCPUs (Intel Xeon).", "Together these used 255 vCPU-hours."]}}